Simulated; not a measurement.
{"formula": "Y5AgS8", "space_group": "I-4", "property": "electric field gradients and quadrupole couplings", "method": {"name": "r²SCAN", "program": "dft", "known_error": "In our tests on 74 crystals, 83 quadrupole couplings of various elements lay typically 10% from the measured ones, and within 25% four times in five, though small ones can be far off."}, "notes": ["The gradients are for atoms at rest. Vzz is the tensor's principal value of largest size. A coupling is the size of eQVzz/h, for the isotope's tabulated quadrupole moment Q (Stone, IAEA, INDC(NDS)-0833, 2021). A site's number counts its element's sites in the structure's order.", "The remaining notes are on the crystal's structure and ground state.", "r²SCAN puts Cu's and Ag's filled d levels too high, so such a compound's gap is typically 0.6 to 1.1 eV too narrow, and can close."], "structure": {"cell": {"a": 8.346, "c": 8.357}, "sites": [["Ag", "2a", 0, 0, 0], ["Y", "2c", 0, 0.5, 0.25], ["Y", "8g", 0.1378, 0.2531, 0.6317], ["S", "8g", 0.0675, 0.3185, 0.9465], ["S", "8g", 0.0715, 0.1884, 0.3199]], "relaxed_in": "r²SCAN", "starting_structure": "a calculated one from the Alexandria database"}, "values": {"sites": {"Ag": {"Vzz_1e21_V_per_m2": 6.8, "asymmetry": 0.0}, "Y1": {"Vzz_1e21_V_per_m2": 6.21, "asymmetry": 0.0}, "Y2": {"Vzz_1e21_V_per_m2": 7.7, "asymmetry": 0.36}, "S1": {"Vzz_1e21_V_per_m2": -2.66, "asymmetry": 0.54, "Vzz_axis": "at 29° to its shortest bond (to Y)", "isotope": "33S", "quadrupole_coupling_size_MHz": 4.46, "highest_NQR_line_MHz": 2.33}, "S2": {"Vzz_1e21_V_per_m2": -2.22, "asymmetry": 0.31, "Vzz_axis": "at 17° to its shortest bond (to Y)", "isotope": "33S", "quadrupole_coupling_size_MHz": 3.73, "highest_NQR_line_MHz": 1.89}}}, "ground_state": {"method": "r²SCAN", "program": "dft", "energy_above_hull_meV_per_atom": 49, "magnetic_order": "none"}, "notes_on_the_results": {"notes": ["By Löwdin's projections, S1's p orbital along the axis of Vzz holds 1.63 electrons, and the two across it 1.60 each on average; S2's p orbital along the axis of Vzz holds 1.63 electrons, and the two across it 1.59 each on average. These counts move charge from anions to cations, so they compare only between sites with like neighbours, and to about 0.03 electron. In our tests an imbalance of under 0.2 electron followed the gradient poorly."]}, "run_times": {"this_property": ["r²SCAN single point with electric field gradients (14 atoms, 5×5×5 k-mesh): 16 s on 4 vCPUs (AMD EPYC).", "r²SCAN single point (14 atoms, 5×5×5 k-mesh): 20 s on 4 vCPUs (AMD EPYC).", "Together these used 2.4 vCPU-minutes."]}}